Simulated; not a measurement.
{"formula": "CsSnI3", "space_group": "Pnma", "property": "an insulator's optical gap, which is its quasiparticle gap less the exciton's binding", "method": {"name": "G₀W₀ with the Wannier–Mott model, starting from the crystal as relaxed in r²SCAN+rVV10", "program": "dft", "as_run": ["Optical gap by G₀W₀, with the Wannier–Mott model in place of the Bethe–Salpeter equation, in the DFT code, from r²SCAN's states on its structure from r²SCAN+rVV10. Spin–orbit coupling, phonons and the ions' screening are left out."], "by_quantity": ["optical gap: G₀W₀ and the Wannier–Mott model, for the lowest exciton, which may be dark or indirect; with the binding by the Wannier–Mott model"], "in_general": "The lowest singlet exciton's binding energy is taken off G₀W₀'s gap from r²SCAN, which copper can make 1 eV too low. Spin–orbit coupling, phonons and the ions' screening are left out. The result missed 45 measured optical gaps above 3 eV by 0.4 eV on average, against HSE06's 0.8. It was 0.3 eV too high in d⁰ and f⁰ oxides under 5 eV, probably partly because our basis is incomplete, and averaged 0.3 too low above 5 eV. The DFT code calculates the quasiparticle levels and solves the equation. Our own scripts extrapolate both in k-points and basis, subtract the binding from the gap, and use the Wannier–Mott formula for an exciton that is too wide.", "caveats": ["No parameter was fitted to measurement, but r²SCAN is G₀W₀'s usual start here because it came nearest to measured gaps in tests, which may have included this crystal.", "Two forms have this group. This is the black perovskite, and the yellow form is calculated apart."]}, "notes": ["Optical gap by G₀W₀, with the Wannier–Mott model in place of the Bethe–Salpeter equation, in the DFT code, from r²SCAN's states on its structure from r²SCAN+rVV10. Spin–orbit coupling, phonons and the ions' screening are left out."], "structure": {"cell": {"a": 8.816, "b": 12.326, "c": 8.381}, "sites": [["Cs", "4c", 0.07, 0.25, 0.526], ["Sn", "4a", 0, 0, 0], ["I", "4c", 0.0018, 0.25, 0.0623], ["I", "8d", 0.1992, 0.5311, 0.3055]], "relaxed_in": "r²SCAN+rVV10", "starting_structure": "a calculated one from the Materials Project"}, "values": {"optical_gap_by_G₀W₀_and_the_Wannier–Mott_model_in_eV": "1.51 (with the binding by the Wannier–Mott model)", "energy_of_the_lowest_direct_exciton_by_G₀W₀_and_the_Wannier–Mott_model_in_eV": 1.51, "excess_of_the_least_direct_gap_over_the_band_gap_by_G₀W₀_before_the_exciton_in_eV": 0, "binding_energy_of_the_exciton_that_the_optical_gap_counts_in_eV": "0.02 (by the Wannier–Mott model)", "band_gap_by_G₀W₀_before_the_exciton_in_eV": 1.53, "is_found_to_have_a_dark_or_weak_lowest_exciton_with_no_bright_line_within_0.4_eV_(counted_as_no_if_its_brightness_isn't_calculated)": false}, "notes_on_the_results": {"notes": ["Band gap by G₀W₀: 1.53 eV, direct, at Γ.", "The bands' curvature at r²SCAN's least direct gap suggests an exciton with a radius of 59 Å, too wide for the equation's k-meshes, so the equation wasn't tried. The Wannier–Mott model stands in, with r²SCAN's masses and an electronic permittivity of 6.81 by perturbation theory. It gives a binding energy of 0.02 eV. The exciton's brightness isn't calculated.", "Optical gap: 1.51 eV, with a numerical error of about 0.07 eV.", "Spin–orbit coupling narrows r²SCAN's gap by 0.32 eV, which isn't included."], "on_the_method": {"caveats": ["The bands' curvature at r²SCAN's least direct gap suggests an exciton with a radius of 59 Å, too wide for the equation's k-meshes, so the equation wasn't tried. The Wannier–Mott model stands in, with r²SCAN's masses and an electronic permittivity of 6.81 by perturbation theory. It gives a binding energy of 0.02 eV."], "uncertainty_of_the_calculation": {"optical gap": "0.07 eV"}}}, "run_times": {"this_calculation": ["G₀W₀@r²SCAN quasiparticle energies with their ground state, 3 runs (20 atoms): from 52 s (4 k-points, 2,216 bands, 100 eV screening cutoff) to 3.5 min (1 k-point, 4,547 bands, 165 eV screening cutoff) on 16 vCPUs, summing to 5.5 min.", "G₀W₀@r²SCAN quasiparticle energies with their ground state, 3 runs (20 atoms): from 53 s (8 k-points, 2,216 bands, 100 eV screening cutoff) to 2.7 min (1 k-point, 8,834 bands, 260 eV screening cutoff) on 60 vCPUs (AMD EPYC), summing to 5.0 min.", "G₀W₀@r²SCAN quasiparticle energies with their ground state (20 atoms, 1 k-point, 2,216 bands, 100 eV screening cutoff): 52 s on 4 vCPUs (Intel Xeon).", "r²SCAN+rVV10 single point with band energies, 2 runs (20 atoms, 24 k-points, bands at 1 k-point): 22 to 44 s each on 4 vCPUs (Intel Xeon).", "r²SCAN single point (20 atoms, 18 k-points): 28 s on 4 vCPUs (Intel Xeon).", "r²SCAN single point (20 atoms, 54 k-points): 12 s on 16 vCPUs (AMD EPYC).", "r²SCAN single point with band energies, 6 runs (20 atoms): from 10 s (24 k-points, bands at 10 k-points) to 22 s (54 k-points, bands at 53 k-points) on 16 vCPUs, summing to 87 s.", "r²SCAN DFPT permittivity and Born charges with their ground state (20 atoms, 72 k-points, 1,680-point k-mesh for the field's response in a reduced basis): 14 min on 32 vCPUs (AMD EPYC).", "r²SCAN+SOC single point with band energies (20 atoms, 24 k-points, with a search for the band edges over many further k-points): 43 s on 16 vCPUs (AMD EPYC).", "Together these used 15 vCPU-hours."]}}